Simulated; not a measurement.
{"formula": "CuSnAsS4", "space_group": "Imma", "property": "phonon spectrum", "method": {"name": "harmonic phonons by finite displacements in r²SCAN", "program": "Our DFT code for the forces and phonopy 4.13 for the interpolation, with our own scripts for the force constants and sums", "known_error": "In our tests of r²SCAN, 11 of 136 crystals with a measured structure had an imaginary mode, and in 7 crystals whose lowest mode was at 20i to 73i cm⁻¹, VASP's lay within 9 cm⁻¹ of it."}, "notes": ["The force constants are from frozen waves at 5 distinct wavevectors, on a superlattice that is at least 14 Å across.", "The LO–TO splitting is from Born charges and ε∞ found by perturbation theory in our DFT code with r²SCAN.", "The zone's boundary is listed only where a wave doubles the cell.", "The dispersion's lines are in the reciprocal axes of the conventional cell, and run from Γ up to the wave that doubles the primitive cell. A point with * is interpolated, which is least sure for the lowest branches, and can make a real mode imaginary. At ζ = 0 the longitudinal modes have their shift for that direction.", "A negative frequency is an imaginary one.", "Wavevectors q are in the reciprocal axes of the conventional cell.", "The values leave out spin–orbit coupling.", "The remaining notes are on the crystal's structure and ground state.", "r²SCAN puts Cu's and Ag's filled d levels too high, so such a compound's gap is typically 0.6 to 1.1 eV too narrow, and can close."], "caution": "Some of these results are doubtful; see the notes after them.", "values": {"has_imaginary_modes": true, "most_imaginary_frequency_cm-1": -75, "most_imaginary_at": "q = (0, 1/2, 1/2)", "highest_frequency_cm-1": 358, "optical_frequencies_at_gamma_cm-1": [-46, 55, 61, 77, 86, 86, 92, 96, 101, 108, 116, 140, 149, 161, 166, 181, 185, 191, 207, 207, 218, 224, 224, 228, 229, 232, 240, 242, 256, 261, 262, 297, 300, 306, 316, 323, 327, 334, 349], "frequencies_at_zone_boundary_cm-1": {"q = (0, 1/2, 1/2)": [-75, 41, 49, 61, 67, 71, 81, 89, 92, 94, 108, 115, 120, 129, 131, 134, 146, 157, 162, 164, 193, 199, 202, 221, 222, 228, 240, 241, 242, 254, 256, 266, 270, 272, 293, 297, 299, 306, 314, 315, 338, 358], "q = (0, 0, 1)": [-74, -16, 62, 66, 77, 81, 90, 92, 93, 94, 111, 115, 121, 127, 128, 143, 152, 157, 159, 162, 170, 182, 207, 217, 226, 232, 243, 248, 252, 260, 261, 262, 268, 274, 283, 296, 303, 313, 324, 328, 328, 338], "q = (1/2, 0, 1/2)": [47, 53, 55, 68, 79, 81, 82, 87, 93, 97, 101, 117, 124, 124, 140, 153, 154, 156, 156, 161, 163, 193, 215, 224, 225, 226, 230, 246, 258, 259, 260, 264, 266, 267, 297, 301, 308, 308, 317, 318, 321, 355], "q = (1/2, 1/2, 0)": [54, 54, 62, 62, 82, 82, 91, 91, 101, 101, 112, 112, 131, 131, 142, 142, 144, 144, 175, 175, 192, 192, 197, 197, 222, 222, 240, 240, 256, 256, 263, 263, 265, 265, 293, 293, 312, 312, 319, 319, 332, 332]}, "dispersion_cm-1": {"(ζ, 0, 0)": {"ζ = 0": [-46, 0, 0, 0, 59, 61, 77, 86, 91, 92, 96, 101, 108, 116, 149, 161, 166, 180, 185, 191, 207, 207, 218, 224, 224, 228, 229, 231, 233, 240, 242, 256, 261, 262, 297, 300, 306, 323, 327, 327, 334, 349], "ζ = 1/2*": [51, 54, 57, 58, 71, 80, 86, 90, 91, 94, 107, 114, 117, 129, 148, 150, 151, 159, 167, 172, 174, 190, 205, 216, 222, 223, 231, 249, 256, 257, 258, 264, 266, 268, 294, 304, 314, 314, 314, 318, 323, 348], "ζ = 1": [-74, -16, 62, 66, 77, 81, 90, 92, 93, 94, 111, 115, 121, 127, 128, 143, 152, 157, 159, 162, 170, 182, 207, 217, 226, 232, 243, 248, 252, 260, 261, 262, 268, 274, 283, 296, 303, 313, 324, 328, 328, 338]}, "(0, ζ, 0)": {"ζ = 0": [-46, 0, 0, 0, 55, 61, 77, 86, 86, 96, 96, 101, 108, 116, 140, 149, 161, 166, 181, 186, 191, 207, 207, 218, 224, 228, 228, 229, 240, 242, 256, 261, 262, 276, 297, 300, 306, 316, 323, 327, 341, 349], "ζ = 1/2*": [-65, 23, 54, 63, 69, 72, 76, 94, 96, 96, 111, 114, 114, 117, 127, 156, 157, 158, 164, 166, 173, 197, 204, 213, 225, 228, 238, 239, 242, 255, 260, 263, 271, 273, 294, 296, 299, 302, 318, 329, 336, 349], "ζ = 1": [-74, -16, 62, 66, 77, 81, 90, 92, 93, 94, 111, 115, 121, 127, 128, 143, 152, 157, 159, 162, 170, 182, 207, 217, 226, 232, 243, 248, 252, 260, 261, 262, 268, 274, 283, 296, 303, 313, 324, 328, 328, 338]}, "(0, 0, ζ)": {"ζ = 0": [-46, 0, 0, 0, 55, 61, 77, 86, 91, 91, 96, 101, 108, 116, 140, 149, 161, 177, 181, 185, 207, 207, 215, 218, 224, 228, 229, 233, 240, 242, 248, 256, 261, 262, 297, 300, 306, 316, 327, 334, 335, 349], "ζ = 1/2*": [-60, 40, 47, 48, 68, 77, 78, 86, 90, 94, 100, 104, 109, 121, 131, 151, 152, 165, 171, 175, 181, 201, 210, 210, 227, 231, 235, 237, 247, 248, 261, 265, 265, 268, 291, 304, 306, 311, 317, 327, 331, 352], "ζ = 1": [-74, -16, 62, 66, 77, 81, 90, 92, 93, 94, 111, 115, 121, 127, 128, 143, 152, 157, 159, 162, 170, 182, 207, 217, 226, 232, 243, 248, 252, 260, 261, 262, 268, 274, 283, 296, 303, 313, 324, 328, 328, 338]}}, "density_of_states": {"bin_width_cm-1": 20, "percent_of_modes": [0, 1, 5, 7, 10, 6, 5, 6, 7, 4, 5, 7, 8, 8, 4, 8, 4, 2], "percent_imaginary": 1.3}, "mean_frequency_cm-1": null, "zero_point_energy_meV_per_atom": null, "vibrational_entropy_J_per_K_mol_atoms": null, "isochoric_heat_capacity_J_per_K_mol_atoms": null}, "structure": {"cell": {"a": 7.319, "b": 7.501, "c": 10.314}, "sites": [["Cu", "4e", 0, 0.25, 0.634], ["Sn", "4a", 0, 0, 0], ["As", "4c", 0.25, 0.25, 0.25], ["S", "8h", 0, 0.0071, 0.2481], ["S", "8i", 0.2452, 0.25, 0.9989]], "relaxed_in": "r²SCAN", "starting_structure": "a calculated one from the Alexandria database"}, "ground_state": {"method": "r²SCAN", "program": "our DFT code", "energy_above_hull_meV_per_atom": 60, "magnetic_order": "none"}, "notes_on_the_results": {"notes": ["There are imaginary modes at 3 of the 5 wavevectors that were calculated. The lowest calculated mode is 75i cm⁻¹ at q = (0, 1/2, 1/2). It has 71% of its kinetic energy on As and 20% on S. As moves furthest. So the crystal would distort at 0 K, unless zero-point motion prevents it. Heat can make such a structure stable, which harmonic phonons can't show.", "The optical frequencies at Γ are without the shift of the longitudinal modes, which takes none above the highest.", "The sums over the modes don't count as values, since they need every mode to be real. With every imaginary mode, which is 1.3% of all, taken as a real one of the same size, the sums over the zone give a mean frequency of 189 cm⁻¹, a zero-point energy of 35.1 meV per atom, and at 298 K an entropy of 32.0 and a heat capacity of 23.0 J/(K·mol of atoms). The lowest gap in the spectrum runs from 276 to 283 cm⁻¹."]}, "run_times": {"this_property": ["Our DFT code, r²SCAN single point (14 atoms, 6×6×6 k-mesh): 39 s on 4 vCPUs (Intel Xeon).", "Our DFT code, r²SCAN single point, 64 runs: from 12 s (14 atoms, 6×6×6 k-mesh) to 1.8 min (28 atoms, 108 k-points) on 16 vCPUs, summing to 61 min.", "Our DFT code, r²SCAN DFPT permittivity and Born charges with their ground state (14 atoms, 5×5×5 k-mesh, 7×7×7 k-mesh for the density and further k-points of its own for the field's response): 2.2 min on 16 vCPUs (Intel Xeon).", "phonopy, phonon spectrum and thermal properties from given force constants (14 atoms): 3 s on 4 vCPUs (AMD EPYC).", "phonopy, phonon density of states from given force constants (14 atoms): 2 s on 4 vCPUs (AMD EPYC).", "phonopy, phonon dispersion from given force constants (14 atoms): 1 s on 4 vCPUs (AMD EPYC).", "Together these used 17 vCPU-hours."]}}